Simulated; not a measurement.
{"formula": "Y6Au2Al", "space_group": "Immm", "property": "Mössbauer parameters", "of": {"nucleus": "197Au"}, "method": {"name": "r²SCAN", "program": "dft", "known_error": "Those of linear gold(I) were 11 to 38% too small, and those of square-planar gold(III) up to 1.9 mm/s off, most of all where the measured one is near zero."}, "notes": ["Spin–orbit coupling is left out, which can move the gradients at and beside Au. In our tests it moved some heavy elements' by next to nothing, and Bi's in Bi₂Se₃ by over half.", "The line was fitted to shifts from −1.47 to +2.45 mm/s, so one outside that range may be further off."], "structure": {"cell": {"a": 9.602, "b": 9.743, "c": 10.536}, "sites": [["Y", "8l", 0, 0.3053, 0.2371], ["Y", "8m", 0.2042, 0, 0.1709], ["Y", "8n", 0.2846, 0.3188, 0], ["Au", "4g", 0, 0.1596, 0], ["Au", "4i", 0, 0, 0.3658], ["Al", "2b", 0, 0.5, 0.5], ["Al", "2d", 0.5, 0, 0.5]], "relaxed_in": "r²SCAN", "starting_structure": "a guess, made by putting other elements into a known structure and scaling its cell"}, "values": {"sites": {"Au1": {"isomer_shift_mm_per_s": null, "quadrupole_splitting_mm_per_s": -3.79, "Vzz_1e21_V_per_m2": -33.5, "asymmetry": 0.63, "Vzz_axis": "along a"}, "Au2": {"isomer_shift_mm_per_s": null, "quadrupole_splitting_mm_per_s": -3.03, "Vzz_1e21_V_per_m2": -28.2, "asymmetry": 0.28, "Vzz_axis": "along b"}}}, "ground_state": {"method": "r²SCAN", "program": "dft", "energy_above_hull_meV_per_atom": 61, "magnetic_order": "none"}, "notes_on_the_results": {"notes": ["The parameters are for atoms at rest. Velocities are for the γ ray of 77.3 keV. The splitting has the sign of eQVzz, for the ground level's tabulated quadrupole moment Q of +547 mb (Stone, IAEA, INDC(NDS)-0833, 2021). A site's number counts its element's sites in the structure's order.", "At Au1 the isomer shift comes out as +6.72 mm/s.", "At Au2 the isomer shift comes out as +7.07 mm/s.", "By Löwdin's projections in the DFT code, Au1's d orbitals hold 9.52 electrons, and dxy + dx²−y² − (dxz + dyz)/2 − dz² is +0.01, with z along the axis of Vzz; Au2's d orbitals hold 9.53 electrons, and dxy + dx²−y² − (dxz + dyz)/2 − dz² is −0.02, with z along the axis of Vzz. These counts move charge from anions to cations, so they compare only between sites with like neighbours, and to about 0.03 electron. A positive imbalance makes Vzz more positive, but uneven p orbitals, which aren't counted, often outweigh it.", "The isomer shift is against a source in Pt, from the density at the nucleus by a straight line that is fitted to the measured shifts of 12 sites. It misses those by nearly a fifth of their range, so the shift isn't given as a value."]}, "run_times": {"this_property": ["r²SCAN single point with electric field gradients (18 atoms, 384 k-points): 3.7 min on 4 vCPUs (Intel Xeon).", "r²SCAN single point with electric field gradients on a coarser k-mesh as a check (18 atoms, 192 k-points): 79 s on 4 vCPUs (Intel Xeon).", "r²SCAN single point (18 atoms, 192 k-points): 31 s on 16 vCPUs (Intel Xeon).", "Together these used 28 vCPU-minutes."]}}